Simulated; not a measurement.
{"formula": "CrCl3·6H2O", "space_group": "R-3c", "property": "band gap", "method": {"name": "HSE06, without phonons or spin–orbit coupling", "program": "dft", "known_error": "In our tests on 44 magnetic insulators of 3d metals, HSE06 missed the measured gap, mostly an edge of absorption, by 0.7 eV on average, and was usually too wide."}, "notes": ["The least direct gap is taken within one spin.", "Excitations within a partly filled d shell can absorb light far below this gap.", "Coordinates of k are in the reciprocal axes of the conventional cell.", "The remaining notes are on the crystal's structure and ground state.", "r²SCAN+U+rVV10 can choose the wrong magnetic order, or give one to a crystal that really has none."], "caution": "The crystal's structure or ground state is in some doubt; see the notes after the results.", "structure": {"cell": {"a": 12.11, "c": 11.076}, "sites": [["Cr", "6b", 0, 0, 0], ["O", "36f", 0.0311, 0.1438, 0.1049], ["H", "36f", -0.0049, 0.2008, 0.0942], ["H", "36f", 0.0775, 0.1887, 0.652], ["Cl", "18e", 0.7263, 0, 0.25]], "relaxed_in": "r²SCAN+U+rVV10 (U = 1 eV on Cr)", "starting_structure": "a measured one from the Crystallography Open Database"}, "values": {"band_gap_eV": 5.04, "gap_type": "between opposite spins", "valence_top_at": "Γ", "conduction_bottom_at": "zone-boundary point k = (0.5, 0.5, 0)", "least_direct_gap_eV": 5.1, "least_direct_gap_at": "zone-boundary point k = (0.5, 0.5, 0)", "sizes_of_the_largest_moments_within_atomic_spheres_μB": {"Cr": 2.45}}, "ground_state": {"method": "r²SCAN+U+rVV10", "program": "dft", "energy_above_hull_meV_per_atom": 0, "band_gap_eV": 3.85, "magnetic_order": "ferromagnetic", "kind_of_order_is_decided_in_this_method": false}, "notes_on_the_results": {"notes": ["The valence top is in the minority spin, and the conduction bottom in the other.", "The remaining notes are on the crystal's structure and ground state.", "The magnetic order is undecided, since the lowest states are too close to rank with confidence."]}, "run_times": {"this_property": ["HSE06 single point with band energies (44 atoms, 3×3×3 k-mesh, bands at 4 k-points, spin-polarised): 91 s on 16 vCPUs (Intel Xeon)."]}}